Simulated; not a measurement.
{"formula": "InAsS3", "space_group": "Pnma", "property": "point defect", "of": {"defect": "Dy on In's site"}, "method": {"name": "HSE06 supercell at one k-point, with the atoms held where r²SCAN+rVV10 left them after a search in PBEsol, and corrected for its size, with the 4f electrons of Dy held in the core, as many as Dy³⁺ has", "program": "VASP 6.6.1, with our DFT code for the band gap and the permittivities, and pydefect 0.10.1 for the correction", "known_error": "This sort of defect wasn't checked systematically, but donors' levels deeper than 0.1 eV were 0.3 eV from measured ones on average, and anion vacancies' 0.5 eV; any level at which the 4f shell of Dy gains or loses an electron is missing, and so is any charge that needs one."}, "notes": ["Charges from +2 to −2 were calculated, in a supercell of 60 atoms whose images lie 9.5 Å apart. There, at one mean-value k-point, away from Γ, VASP relaxed 16 defect structures with PBEsol, and then, with r²SCAN+rVV10, the best at each charge that the defect held. A relaxation stops, often at its first step in the second functional, once it is predicted to gain under 4 meV more in the first or 8 meV in the second, and that gain is counted. One that runs out of steps may have up to 50 meV left. The size correction (after Kumagai and Oba) uses a static permittivity of 12 to 30 by axis.", "The 4f electrons of Dy are held in the core, so any band edge, level or trapping that they would bring is left out.", "An electron that might trap itself beside it wasn't sought. This Dy has no valence electron left to give once the defect's charge is 0, so at +2 the further holes are on the host's atoms. Only the nearest neighbours are listed, so longer bonds may be left out.", "The remaining notes are on the crystal's structure and ground state.", "The gap in r²SCAN+rVV10 is typically 20 to 30% too narrow, by our tests."], "values": {"host_band_gap_eV": 1.66, "stable_charges": [2, 0], "transition_levels": [{"charges": "+2/0", "above_valence_band_eV": 0.32, "below_conduction_band_eV": 1.34}]}, "structure": {"cell": {"a": 9.501, "b": 3.68, "c": 13.216}, "sites": [["In", "4c", 0.1467, 0.25, 0.0414], ["As", "4c", 0.0479, 0.25, 0.634], ["S", "4c", 0.0011, 0.25, 0.8794], ["S", "4c", 0.1583, 0.25, 0.4807], ["S", "4c", 0.3162, 0.25, 0.2001]], "relaxed_in": "r²SCAN+rVV10", "starting_structure": "a guess, made by putting other elements into another crystal's structure, and relaxing or resizing it with learned potentials"}, "ground_state": {"method": "r²SCAN+rVV10", "program": "our DFT code", "energy_above_hull_meV_per_atom": 43, "magnetic_order": "none"}, "notes_on_the_results": {"notes": ["VASP then ran HSE06 on four of the defect's structures and on the perfect cell, with the atoms held. Those are the states that were stable in r²SCAN or might become so, and the hybrid hasn't tested any other charge. The valence-band top is the perfect cell's highest level, moved by r²SCAN's step from its k-point to the true top, and the gap of 1.7 eV is HSE06's by our DFT code.", "As the Fermi level rises through the gap, the defect's charge goes from +2 to 0. (+2/0) lies 0.32 eV above the valence-band top and 1.34 eV below the conduction-band bottom. It takes more than one electron at once (negative U), and there the charge +1 lies 0.43 eV higher. No negative state was found to be stable in the gap.", "Counting from the valence-band top, the study from r²SCAN+rVV10's energies, in the same gap, has (+2/0) at 0.24 eV.", "At a charge of 0, it has 6 S at 2.66 to 2.79 Å, where In had 6 S at 2.54 to 2.73 Å. At a charge of +2, it has 6 S at 2.64 to 2.90 Å, where In had 6 S at 2.54 to 2.73 Å, and lies 0.8 Å off the site, and 2 S atoms have moved 0.8 Å off their sites, and two S have formed a bond of 2.09 Å.", "The remaining notes are on the crystal's structure and ground state.", "An estimate puts this formula's other structure higher. It rests on a stored DFT result in our DFT code's r²SCAN, shifted by a fit to the scale of our DFT code's r²SCAN+rVV10. Only the shift depends on a structure that a learned potential relaxed."]}, "run_times": {"this_property": ["Our DFT code, r²SCAN single point, 2 runs (20 atoms): 17 s (20 k-points) and 25 s (84 k-points) on 4 vCPUs (AMD EPYC).", "Our DFT code, r²SCAN single point with band energies (20 atoms, 20 k-points, bands at 68 k-points): 10 s on 16 vCPUs (AMD EPYC).", "Our DFT code, r²SCAN single point with band energies, 3 runs (20 atoms, 20 k-points): from 14 s (bands at 7 k-points) to 28 s (bands at 18 k-points) on 4 vCPUs (AMD EPYC), summing to 58 s.", "Our DFT code, HSE06 single point with band energies (20 atoms, 32 k-points, bands at 3 k-points): 3.2 min on 32 vCPUs (Intel Xeon).", "Our DFT code, r²SCAN single point with band energies (20 atoms, 48 k-points, bands at 4 k-points): 23 s on 4 vCPUs (Intel Xeon).", "Our DFT code, r²SCAN DFPT Γ-point phonons, permittivity and Born charges with their ground state (20 atoms, 60 k-points, further k-points of its own for the field's response): 4.6 min on 16 vCPUs (Intel Xeon).", "pydefect, finite-size charge corrections, 22 runs: 2 to 10 s each on 4 vCPUs, summing to 71 s.", "Its runs, timed or not, include those on the perfect crystal, and the semilocal search for the defect's structures."]}}